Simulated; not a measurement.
{"formula": "AlN", "space_group": "P6_3mc", "property": "a dopant's or impurity's charge states, levels and formation energy", "of": {"defect": "Fe on Al's site"}, "series": ["Guests on Al's site in AlN (P6_3mc)", "Fe on Al's site in different crystals"], "results": {"r²SCAN": {"method": {"name": "r²SCAN supercell at one k-point, searched from several starting structures in PBEsol, corrected for its size, and set against HSE06's band edges, with the energies of the states that are stable or nearly so from a larger supercell of 156 atoms", "program": "VASP 6.6.1 for the supercells and the alignment of the band edges, and our DFT code for the host's permittivities, gap in HSE06 and competing phases, with our own scripts for the search, the relaxations and the size correction", "known_error": "As it's run here, against 45 measured levels of 3d metals on a site (19 in Si or Ge), this method was 0.21 eV off on average, or 17% of the gap (101% at worst), and mostly too high, where guessing mid-gap is 24% off. Any that it didn't find in the gap (8) count as at its edge. That missed our pass mark, since it often mistook the change from one guest to another. As it's run here, 30 levels of 3d metals were 0.19 eV from measured ones on average, or 22% of their mean depth, and mostly too high. Any that it didn't find in the gap (1) count as at its edge. The tests of the method as it's run here weren't blind: the calculation, and our rules for which values count, were refined after results on those cases had been seen, though nothing was fitted to them. With earlier builds and no larger supercell, a blind test passed our mark on 28 levels of Ti to Cu, nearly all in tetrahedral semiconductors, whose depths were 0.18 eV from measured ones on average (21% of the mean depth), though both in gaps of over 3.5 eV were 0.8 eV too high. Formation energies were checked only for 8 interstitial 3d metals in Si, and were 0.43 eV (16%) from measured ones on average, and mostly too low.", "formation_energies": "They are VASP's, all lowered by 0.09 eV, which is our DFT code's difference from it on single points at a charge of 0, each with its own elements. That is because VASP's PAW files here are lighter."}, "values": {"host_band_gap_in_HSE06_eV": 5.6, "stable_charges": [2, 1, 0, -1], "transition_levels": [{"charges": "+2/+1", "above_valence_band_eV": 0.33, "below_conduction_band_eV": 5.27}, {"charges": "+1/0", "above_valence_band_eV": 0.97, "below_conduction_band_eV": 4.63}, {"charges": "0/-1", "above_valence_band_eV": 3.72, "below_conduction_band_eV": 1.88}], "formation_energy_with_fermi_level_at_valence_band_top_eV": {"+3": 0.12, "+2": 0.06, "+1": 0.39, "0": 1.35, "-1": 5.08, "-2": 10.68, "-3": 17.07}, "formation_energy_with_fermi_level_in_mid_gap_eV": 1.35, "growth_for_these_energies": {"favours_the_defect": "most", "chemical_potentials_from_elements_at_0_K_eV": {"Fe": 0.0, "Al": -2.23}, "in_equilibrium_with": ["elemental Fe", "N₂ gas at 1000 K and 1 bar"]}, "unpaired_electrons": {"+2": 3, "+1": 4, "0": 5, "-1": 4}, "capture_of_a_carrier": {"charge_before": -1, "captures": "hole", "zero_phonon_line_eV": 3.72, "relaxation_energy_eV": 0.62, "mean_phonon_energy_meV": 85, "huang_rhys_factor": 7.3, "classical_barrier_to_nonradiative_capture_eV": 3.87, "emission_peak_if_radiative_eV": 3.1, "emission_width_at_300_K_eV": 0.56}}, "bader_charges": {"method": "Bader's partition of r²SCAN's density in our DFT code, on VASP's structures and spins, in units of e. They are usually much smaller than formal charges.", "by_the_cell's_charge": {"+2": {"guest": 1.57, "atom_that_it_replaces": 2.5, "nearest_neighbours": [{"element": "N", "count": 4, "mean_charge": -1.94, "in_the_perfect_crystal": -2.5}]}, "+1": {"guest": 1.55, "atom_that_it_replaces": 2.5, "nearest_neighbours": [{"element": "N", "count": 4, "mean_charge": -2.1, "in_the_perfect_crystal": -2.5}]}, "0": {"guest": 1.53, "atom_that_it_replaces": 2.5, "nearest_neighbours": [{"element": "N", "count": 4, "mean_charge": -2.26, "in_the_perfect_crystal": -2.5}]}, "−1": {"guest": 1.17, "atom_that_it_replaces": 2.5, "nearest_neighbours": [{"element": "N", "count": 4, "mean_charge": -2.36, "in_the_perfect_crystal": -2.5}]}}}, "second_code": {"method": "Our DFT code repeated the stable states in r²SCAN as single points on VASP's structures and spins, with its own PAW files and its own energies of the elements. It then searched each for a lower electronic state, with the spin free and the atoms held. The structures, the band edges, any change in a larger supercell and any hydrogen-like estimate are taken from the first calculation, so those aren't checked.", "levels_above_valence_band": {"(+2/+1)": {"VASP_eV": 0.33, "dft_eV": 0.38, "difference_as_percent_of_the_gap": 0.8}, "(+1/0)": {"VASP_eV": 0.97, "dft_eV": 1.0, "difference_as_percent_of_the_gap": 0.6}, "(0/−1)": {"VASP_eV": 3.72, "dft_eV": 3.73, "difference_as_percent_of_the_gap": 0.3}}, "formation_energy_from_the_elements_in_mid_gap": {"VASP_eV": 3.67, "dft_eV": 3.58, "difference_as_percent": -2.5}, "search_by_charge": {"+2": "It found no state more than 0.05 eV lower.", "+1": "It found no state more than 0.05 eV lower.", "0": "It found no state more than 0.05 eV lower.", "−1": "It found no state more than 0.05 eV lower."}}}, "HSE06": {"method": {"name": "HSE06 supercell at one k-point, with the atoms relaxed from where r²SCAN left them after a search in PBEsol, and corrected for its size, with r²SCAN's changes of energy in a larger supercell of 156 atoms", "program": "Our DFT code, after the semilocal runs in VASP 6.6.1, with our own scripts for the search, the relaxations and the size correction", "known_error": "As it's run here, against 45 measured levels of 3d metals on a site (19 in Si or Ge), this method was 0.18 eV off on average, or 16% of the gap (101% at worst), where guessing mid-gap is 24% off. Any that it didn't find in the gap (7) count as at its edge. That missed our pass mark, since it often mistook the change from one guest to another. As it's run here, 30 levels of 3d metals were 0.18 eV from measured ones on average, or 21% of their mean depth. Any that it didn't find in the gap (5) count as at its edge. The tests of the method as it's run here weren't blind: the calculation, and our rules for which values count, were refined after results on those cases had been seen, though nothing was fitted to them."}, "values": {"host_band_gap_eV": 5.6, "stable_charges": [1, 0, -1], "transition_levels": [{"charges": "+1/0", "above_valence_band_eV": 0.42, "below_conduction_band_eV": 5.18}, {"charges": "0/-1", "above_valence_band_eV": 3.34, "below_conduction_band_eV": 2.26}], "capture_of_a_carrier": {"charge_before": -1, "captures": "hole", "zero_phonon_line_eV": 3.34, "relaxation_energy_eV": 0.68, "mean_phonon_energy_meV": 87, "huang_rhys_factor": 7.9, "classical_barrier_to_nonradiative_capture_eV": 2.58, "emission_peak_if_radiative_eV": 2.66, "emission_width_at_300_K_eV": 0.59}}}, "DD-RSH-CAM": {"method": {"name": "DD-RSH-CAM supercell at one k-point, with the atoms relaxed from where r²SCAN left them after a search in PBEsol, and corrected for its size, with r²SCAN's changes of energy in a larger supercell of 156 atoms", "program": "Our DFT code, after the semilocal runs in VASP 6.6.1, with our own scripts for the search, the relaxations and the size correction", "known_error": "As it's run here, against 42 measured levels of 3d metals on a site (19 in Si or Ge), this method was 0.23 eV off on average, or 19% of the gap (89% at worst), where guessing mid-gap is 24% off. Any that it didn't find in the gap (7) count as at its edge. That missed our pass mark, since it often mistook the change from one guest to another. It gave no value for 3 more. As it's run here, 27 levels of 3d metals were 0.44 eV from measured ones on average, or 51% of their mean depth. We count that as a miss. Any that it didn't find in the gap (7) count as at its edge. It gave no value for 3 more, which may be the harder ones. The tests of the method as it's run here weren't blind: the calculation, and our rules for which values count, were refined after results on those cases had been seen, though nothing was fitted to them."}, "values": {"host_band_gap_eV": 6.4, "stable_charges": [1, 0, -1], "transition_levels": [{"charges": "+1/0", "above_valence_band_eV": 0.58, "below_conduction_band_eV": 5.81}, {"charges": "0/-1", "above_valence_band_eV": 4.2, "below_conduction_band_eV": 2.2}], "capture_of_a_carrier": {"charge_before": -1, "captures": "hole", "zero_phonon_line_eV": 4.2, "relaxation_energy_eV": 0.81, "mean_phonon_energy_meV": 87, "huang_rhys_factor": 9.3, "classical_barrier_to_nonradiative_capture_eV": 3.55, "emission_peak_if_radiative_eV": 3.39, "emission_width_at_300_K_eV": 0.65}}}}, "agreement": "The functionals r²SCAN, HSE06 and DD-RSH-CAM agree that this defect can turn positive (a donor level) or negative (an acceptor level), but not on its charges: in r²SCAN it is stable at a charge of +2, +1, 0 and −1; in HSE06 and DD-RSH-CAM at +1, 0 and −1. A level counts here however deep it is, and needn't dope the crystal. Of the levels that can be compared, (+1/0) differs most: r²SCAN, HSE06 and DD-RSH-CAM put it 17%, 8% and 9% of the way up their gaps, and differ by 9% of the gap. These results aren't independent: the hybrids start from r²SCAN's structures and spins, or from each other's, and try no other charge, and r²SCAN takes HSE06's band edges.", "formation_energy_from_the_elements_in_mid_gap": {"about": "The guest comes from its element at 0 K, and any atom that it replaces returns to its own, so no compound limits their chemical potentials. The Fermi level is in the middle of HSE06's gap, and each method has its own lowest charge there. The elements have r²SCAN's structures and magnetic orders in each method, but for weak moments and moves worth under 0.05 eV, and any change that r²SCAN found in a larger supercell is added in each. Unless it's noted otherwise, the r²SCAN and rev-vdW-DF2 values are VASP's, shifted by our DFT code's difference from it on single points in r²SCAN. The HSE06 value comes from the same code and supercells as its levels, with no dispersion forces. The rev-vdW-DF2 value comes from single points in VASP on r²SCAN's structures and spins, at each charge within 0.5 eV of the lowest in r²SCAN. HSE06's and rev-vdW-DF2's formation energies haven't been checked against measurements. HSE06's value rests on elemental Fe, and a hybrid is poorly suited to a magnetic metal.", "r²SCAN": {"program": "VASP, shifted towards our DFT code", "charge": 0, "energy_eV": 3.58}, "HSE06": {"program": "our DFT code", "charge": 0, "energy_eV": 3.02, "by_charge_with_fermi_level_at_valence_band_top_eV": {"+1": 2.6, "0": 3.02, "−1": 6.36}}, "rev-vdW-DF2": {"program": "VASP, shifted towards our DFT code", "charge": 0, "energy_eV": 4.0}, "agreement": {"on_the_sign": "they agree", "spread_eV": 0.98, "spread_as_percent_of_the_mean_size": 28}}, "explaining_quantities": {"about": "These are for the first supercell, and the charges that came out stable, except those whose energy is only an estimate. Each functional relaxes from the last one's structure, and stops once it's predicted to gain under 8 meV more (16 in r²SCAN, after its first step), so distances may be a few hundredths of an Å off its own minimum, or still the last one's. One k-point can split bonds that should be equal, by as much as 6% for a soft centre in a narrow gap, and so a splitting of that size doesn't show a real distortion. A guest's move off its site may be false too. Orbitals are Kohn–Sham ones at the supercell's one k-point, which misses the band edges, and count from that functional's own valence-band top with no correction for the cell's charge, so they aren't transition levels. The nearest atoms needn't all be bonded.", "host_band_edges_on_r²SCAN's_structure_with_the_mean_potentials_aligned": {"r²SCAN": {"valence_band_top_eV": 0.0, "conduction_band_bottom_eV": 4.91}, "HSE06": {"valence_band_top_eV": -0.65, "conduction_band_bottom_eV": 4.95}}, "host_static_permittivity_in_r²SCAN_principal_values": [7.8, 7.8, 9.2], "r²SCAN": {"moments_and_shares": "within VASP's atomic spheres", "nearest_atoms_of_the_replaced_atom_Å": {"N": [1.89, 1.89, 1.89, 1.9]}, "by_charge": {"+2": {"nearest_atoms_Å": {"N": [1.84, 1.84, 1.84, 1.85]}, "guest_off_its_site_Å": 0.03, "largest_move_of_a_host_atom_Å": 0.09, "the_cell's_moment_μB": 3, "moment_on_the_guest_μB": 2.67, "highest_filled_orbital": {"eV": 0.08, "percent_on_the_guest": 41}, "lowest_empty_orbital": {"eV": 0.56, "percent_on_the_guest": 45}}, "+1": {"nearest_atoms_Å": {"N": [1.87, 1.91, 1.92, 1.92]}, "guest_off_its_site_Å": 0.01, "largest_move_of_a_host_atom_Å": 0.06, "the_cell's_moment_μB": 4, "moment_on_the_guest_μB": 3.35, "highest_filled_orbital": {"eV": 0.29, "percent_on_the_guest": 36}, "lowest_empty_orbital": {"eV": 0.65, "percent_on_the_guest": 42}}, "0": {"nearest_atoms_Å": {"N": [1.96, 1.96, 1.96, 1.97]}, "guest_off_its_site_Å": 0.0, "largest_move_of_a_host_atom_Å": 0.07, "the_cell's_moment_μB": 5, "moment_on_the_guest_μB": 3.9, "highest_filled_orbital": {"eV": 0.49, "percent_on_the_guest": 35}, "lowest_empty_orbital": {"eV": 2.73, "percent_on_the_guest": 91}}, "-1": {"nearest_atoms_Å": {"N": [2.02, 2.02, 2.04, 2.05]}, "guest_off_its_site_Å": 0.01, "largest_move_of_a_host_atom_Å": 0.16, "the_cell's_moment_μB": 4, "moment_on_the_guest_μB": 3.42, "highest_filled_orbital": {"eV": 3.21, "percent_on_the_guest": 93}, "lowest_empty_orbital": {"eV": 4.12, "percent_on_the_guest": 93}}}}, "HSE06": {"moments_and_shares": "Hirshfeld's and Voronoi's, in our DFT code", "nearest_atoms_of_the_replaced_atom_Å": {"N": [1.89, 1.89, 1.89, 1.9]}, "by_charge": {"+1": {"nearest_atoms_Å": {"N": [1.88, 1.9, 1.91, 1.91]}, "guest_off_its_site_Å": 0.02, "largest_move_of_a_host_atom_Å": 0.06, "the_cell's_moment_μB": 4, "moment_on_the_guest_μB": 3.58, "highest_filled_orbital": {"eV": -0.01, "percent_on_the_guest": 14}, "lowest_empty_orbital": {"eV": 1.22, "percent_on_the_guest": 24}}, "0": {"no_atom_moved_in_this_functional": true, "nearest_atoms_Å": {"N": [1.96, 1.96, 1.96, 1.97]}, "guest_off_its_site_Å": 0.0, "largest_move_of_a_host_atom_Å": 0.07, "the_cell's_moment_μB": 5, "moment_on_the_guest_μB": 4.03, "highest_filled_orbital": {"eV": 0.21, "percent_on_the_guest": 13}, "lowest_empty_orbital": {"eV": 4.17, "percent_on_the_guest": 80}}, "-1": {"nearest_atoms_Å": {"N": [2.02, 2.03, 2.04, 2.06]}, "guest_off_its_site_Å": 0.01, "largest_move_of_a_host_atom_Å": 0.16, "the_cell's_moment_μB": 4, "moment_on_the_guest_μB": 3.5, "highest_filled_orbital": {"eV": 2.23, "percent_on_the_guest": 82}, "lowest_empty_orbital": {"eV": 5.94, "percent_on_the_guest": 73}}}}, "DD-RSH-CAM": {"moments_and_shares": "Hirshfeld's and Voronoi's, in our DFT code", "nearest_atoms_of_the_replaced_atom_Å": {"N": [1.89, 1.89, 1.89, 1.9]}, "by_charge": {"+1": {"nearest_atoms_Å": {"N": [1.93, 1.93, 1.93, 2.03]}, "guest_off_its_site_Å": 0.06, "largest_move_of_a_host_atom_Å": 0.09, "the_cell's_moment_μB": 4, "moment_on_the_guest_μB": 4.16, "highest_filled_orbital": {"eV": -0.25, "percent_on_the_guest": 1}, "lowest_empty_orbital": {"eV": 1.87, "percent_on_the_guest": 10}}, "0": {"nearest_atoms_Å": {"N": [1.96, 1.96, 1.96, 1.98]}, "guest_off_its_site_Å": 0.01, "largest_move_of_a_host_atom_Å": 0.08, "the_cell's_moment_μB": 5, "moment_on_the_guest_μB": 4.29, "highest_filled_orbital": {"eV": 0.0, "percent_on_the_guest": 4}, "lowest_empty_orbital": {"eV": 6.19, "percent_on_the_guest": 61}}, "-1": {"nearest_atoms_Å": {"N": [2.04, 2.05, 2.06, 2.09]}, "guest_off_its_site_Å": 0.02, "largest_move_of_a_host_atom_Å": 0.17, "the_cell's_moment_μB": 4, "moment_on_the_guest_μB": 3.66, "highest_filled_orbital": {"eV": 1.53, "percent_on_the_guest": 78}, "lowest_empty_orbital": {"eV": 7.41, "percent_on_the_guest": 2}}}}}, "structure": {"host": {"relaxed_in": "r²SCAN", "relaxed_by": "our DFT code", "cell": {"a": 3.107, "c": 4.979}, "sites": [["Al", "2b", "1/3", "2/3", 0], ["N", "2b", "1/3", "2/3", 0.3816]], "starting_structure": "a measured one from the Crystallography Open Database"}, "defect_in_r²SCAN": {"supercell_vectors_Å": [[7.768, 2.691, -4.979], [-1.554, 8.072, -4.979], [7.768, 2.691, 4.979]], "the_16_nearest_atoms_from_the_guest_by_charge_Å": {"+2": [["N", 0.0, 0.0, 1.84], ["N", -1.55, -0.83, -0.54], ["N", -0.05, 1.76, -0.54], ["N", 1.54, -0.89, -0.53], ["N", -0.01, 0.01, -3.06], ["Al", 1.54, -0.89, -2.51], ["Al", -1.56, -0.87, -2.52], ["Al", -0.02, 1.79, -2.52], ["Al", 1.6, -0.92, 2.5], ["Al", -1.62, -0.92, 2.51], ["Al", -0.02, 1.86, 2.51], ["Al", -1.55, -2.72, 0.05], ["Al", 1.59, 2.71, 0.05], ["Al", 1.54, -2.73, 0.05], ["Al", 3.14, 0.03, 0.05], ["Al", -1.63, 2.72, 0.05]], "+1": [["N", 0.0, 0.0, 1.87], ["N", 1.58, -0.92, -0.56], ["N", -1.59, -0.91, -0.57], ["N", 0.0, 1.83, -0.57], ["N", 0.0, 0.0, -3.06], ["Al", -1.56, -0.89, -2.5], ["Al", 1.55, -0.9, -2.5], ["Al", 0.0, 1.8, -2.5], ["Al", 0.0, 1.85, 2.48], ["Al", -1.6, -0.92, 2.48], ["Al", 1.6, -0.92, 2.49], ["Al", 3.14, 0.02, 0.02], ["Al", 1.58, 2.71, 0.01], ["Al", -1.56, -2.72, 0.01], ["Al", 1.55, -2.73, 0.02], ["Al", -1.59, 2.71, 0.01]], "0": [["N", -1.61, -0.93, -0.61], ["N", 1.61, -0.93, -0.61], ["N", 0.0, 1.86, -0.61], ["N", 0.0, 0.0, 1.97], ["N", 0.0, 0.0, -3.08], ["Al", -1.56, -0.9, -2.5], ["Al", 1.56, -0.9, -2.5], ["Al", 0.0, 1.8, -2.5], ["Al", 0.0, 1.81, 2.5], ["Al", 1.56, -0.9, 2.5], ["Al", -1.57, -0.9, 2.5], ["Al", 1.56, -2.7, 0.0], ["Al", 1.56, 2.7, 0.0], ["Al", 3.12, 0.0, 0.0], ["Al", -1.56, 2.7, 0.0], ["Al", -1.56, -2.7, 0.0]], "-1": [["N", -1.66, -0.98, -0.62], ["N", 0.02, 1.92, -0.63], ["N", 1.67, -0.96, -0.66], ["N", -0.02, 0.0, 2.05], ["Al", 1.54, -0.89, 2.48], ["Al", -1.55, -0.9, -2.48], ["Al", 0.0, 1.8, -2.49], ["Al", 0.0, 1.79, 2.5], ["N", 0.0, 0.0, -3.09], ["Al", -1.56, -0.9, 2.51], ["Al", 1.57, -0.91, -2.51], ["Al", -1.54, 2.7, -0.01], ["Al", 1.57, -2.68, -0.01], ["Al", -3.11, -0.01, 0.0], ["Al", 3.12, -0.01, -0.01], ["Al", 1.56, 2.7, 0.0]]}}}, "notes": {"on all the methods": ["Charges from +3 to −3 were calculated, in a supercell of 64 atoms whose images lie 9.6 Å apart. There, at one mean-value k-point, away from Γ, VASP relaxed 71 defect structures with PBEsol, and then, with r²SCAN, the best at each charge that the defect held. A relaxation stops, often at its first step in the second functional, once it is predicted to gain under 4 meV more in the first or 8 meV in the second (16 after its first step), and that gain is counted. One that runs out of steps may have up to 50 meV left. The size correction (after Kumagai and Oba) uses a static permittivity of 7.8 to 9.2 by axis. Of the structures in PBEsol, 24 began from random distortions, at charges of +3, +2, +1, 0, −1 and −2. Where PBEsol left other forms near the best there, the lowest few were relaxed in r²SCAN too. Last, four in PBEsol began from the best structure of a nearby charge, which led to a lower state at a charge of −3. That stage, with its finds carried to nearby charges, lowered the first supercell's own state by 0.17 eV at −3. Since the first supercell's size can decide between close structures, one more of them, at a charge of −2, was relaxed in r²SCAN in a larger one too. No clearly lower state came of that.", "Only the nearest neighbours are listed, so longer bonds may be left out.", "Every value leaves out spin–orbit coupling, which in r²SCAN hardly changes the host's gap.", "The host was relaxed with its symmetry kept. On a coarser k-mesh that both codes took, VASP's gap with the supercell's PAW files differs from our DFT code's in HSE06 by −0.013 eV (−0.2%), and in DD-RSH-CAM by −0.056 eV (−0.9%). The conduction-band bottom is set by our DFT code's gap, so depths below it from VASP's cells would change by as much against VASP's own.", "DD-RSH-CAM's share of exact exchange comes from the electronic permittivity in r²SCAN, and wasn't made self-consistent. Fitted to the screening in the random-phase approximation on r²SCAN's bands, its inverse range is 1.43 Å⁻¹.", "The search can still miss a lower structure. In 91 settled defects of a random sample, twelve further random starting structures at each charge that they held lowered the least energy at some Fermi level by over 0.1 eV in 11, in r²SCAN's first supercell. The median of those falls was 0.4 eV (17% of the gap), and the largest 1.9 eV. Counting unstable charges too, 27 of 424 states fell by over 0.1 eV. This record's values include no such further random structures.", "At a charge of −3, the search's last stage replaced its earlier state, for a gain of under 0.5 eV. That earlier state could still be the lower in a larger supercell or a hybrid.", "To scale any error here, 0.1 eV is 1.8% of this crystal's gap in HSE06. The tests and other runs of ours that the methods' notes cite mostly used earlier builds of the programs."], "on r²SCAN": ["Aligned by the mean electrostatic potential, HSE06's valence-band top lies 0.65 eV below r²SCAN's, and its conduction-band bottom 0.04 eV above r²SCAN's, whose gap is 4.91 eV with the supercell's settings. Unless it is said below, a deep level stays put while those edges move, so its depth changes by that edge's shift.", "With r²SCAN, VASP also relaxed the states that are stable or nearly so in a larger supercell, of 156 atoms whose images lie 12.3 Å apart, and corrected them likewise. That changed their energies by −0.09 eV at +3, +0.02 eV at +2, −0.01 eV at +1, 0.00 eV at 0, −0.02 eV at −1 and −0.03 eV at −2. The results include those changes, while the structures and the relaxation that follows a capture are the first cell's. Any other charge takes the change of the nearest one that was repeated. Counting from the valence-band top, the first cell alone gave (+2/+1) at 0.36 eV; (+1/0) at 0.96 eV; (0/−1) at 3.74 eV.", "At a charge of −1, with four unpaired electrons and 93% of the atoms' spin on one Fe, it has 4 N at 2.02 to 2.05 Å, where Al had 4 N at 1.89 Å. At a charge of 0, with five unpaired electrons and 86% of the atoms' spin on one Fe, it has 4 N at 1.96 Å, where Al had 4 N at 1.89 Å. At a charge of +1, with four unpaired electrons and 86% of the atoms' spin on one Fe, it has 4 N at 1.87 to 1.92 Å, where Al had 4 N at 1.89 Å. At a charge of +2, with three unpaired electrons and 90% of the atoms' spin on one Fe, it has 4 N at 1.84 Å, where Al had 4 N at 1.89 Å.", "At a charge of −1 the defect can capture a hole from the valence-band top, which frees 3.72 eV. The atoms then move, by 0.7 amu^½ Å in mass-weighted distance, and give 0.62 eV to phonons, so the emission peaks at 3.10 eV. Of that relaxation, 0.26 eV is the correction for the cell's size, mostly for the ions' polarisation beyond it. The motion and its forces are only those within the cell. By the forces that set off that motion, the phonons' mean energy is 85 meV, and so the Huang–Rhys factor is 7.3. That makes the band 0.54 eV wide at half its height in the cold, and 0.56 eV at 300 K. The two states' parabolas cross 3.9 eV up, which is the classical barrier to capture without light. Any error in HSE06's gap passes into these energies. Stiff modes rule the phonons' mean energy, so the Huang–Rhys factor is a lower bound. This isn't the light of a transition within Fe's own d or f shells, which wasn't calculated. In our tests of an earlier version of this method in GaN, emission peaks were 0.15 to 0.9 eV too low, or 4 to 26% of its gap.", "Where Fe has a partly filled d or f shell, its levels are less sure, since r²SCAN misplaces such a shell.", "N₂ is taken as no richer than at 1000 K and 1 bar, and all else is at 0 K. With the Fermi level less than 0.52 eV below the conduction-band bottom its energy is below zero, so it would form until it had pushed the Fermi level back.", "At a charge of +3, where it isn't stable, the last carriers may be the band's own, which only so small a cell holds near the defect. The size correction reaches 2.5 eV in the first supercell, so the energy at a charge of +3 and −3 is less sure. The level (+2/+1) lies inside r²SCAN's own valence band, and would leave the gap if it moved with that edge to HSE06's. HSE06 often makes so wide a gap too narrow, by a few tenths of an eV or, in the widest, by over 2 eV, so levels may lie further from one edge or both than is given, and one just inside the true gap may be missed. The edges' error also passes into the formation energies of charged states, and of those with a shallow or localised carrier.", "The chemical potentials rest on energies at 0 K in r²SCAN, by our DFT code, of the elements, the host and any competing phases, each relaxed within its symmetry and searched for lower magnetic states in small cells. Those phases were picked from lists of known and predicted crystals by earlier calculations and learned potentials' estimates, so one may have been missed. Unmeasured cells that seem to be only the host with a little of the guest weren't counted."], "on HSE06": ["Our DFT code then relaxed the perfect cell and eight of the defect's structures in HSE06, on the same lattice. The perfect cell's atoms hardly moved. The valence-band top and the gap of 5.60 eV are HSE06's by our DFT code for the crystal's own cell, whose atoms were relaxed likewise, but on a k-mesh and with its symmetry kept. That hardly changed the gap.", "At each structure's end our DFT code searched for a lower electronic state, with the net spin free. The atoms were held in that search, so it can miss a state that is lower only once they have moved. For the states that count it found none more than 0.03 eV lower.", "With r²SCAN, VASP also relaxed the states that are stable or nearly so in a larger supercell, of 156 atoms whose images lie 12.3 Å apart, and corrected them likewise. That changed their energies by −0.09 eV at +3, +0.02 eV at +2, −0.01 eV at +1, 0.00 eV at 0, −0.02 eV at −1 and −0.03 eV at −2. HSE06 wasn't run in that cell, and its energies at those charges are given the same changes. Any other charge takes the change of the nearest one that was repeated.", "As the Fermi level rises through the gap, the defect's charge goes from +1 to 0, then −1. (+1/0) lies 0.42 eV above the valence-band top and 5.18 eV below the conduction-band bottom. (0/−1) lies 3.34 eV above the valence-band top and 2.26 eV below the conduction-band bottom.", "Counting from the valence-band top, the study from r²SCAN's energies, in the same gap, has (+2/+1) at 0.33 eV; (+1/0) at 0.97 eV; (0/−1) at 3.72 eV.", "At a charge of −1, with four unpaired electrons and 88% of the atoms' spin on one Fe, it has 4 N at 2.02 to 2.06 Å, where Al had 4 N at 1.89 Å. At a charge of 0, with five unpaired electrons and 81% of the atoms' spin on one Fe, it has 4 N at 1.96 Å, where Al had 4 N at 1.89 Å. At a charge of +1, with four unpaired electrons and 81% of the atoms' spin on one Fe, it has 4 N at 1.90 Å, where Al had 4 N at 1.89 Å.", "The defect's own relaxation in HSE06 gained 0.02 eV at +3, 0.00 eV at +2, 0.01 eV at +1, 0.00 eV at 0, 0.02 eV at −1, 0.01 eV at −2 and 0.01 eV at −3.", "At a charge of −1 the defect can capture a hole from the valence-band top, which frees 3.34 eV. The atoms then move, by 0.7 amu^½ Å in mass-weighted distance, and give 0.68 eV to phonons, so the emission peaks at 2.66 eV. Of that relaxation, 0.26 eV is the correction for the cell's size, mostly for the ions' polarisation beyond it. The motion and its forces are only those within the cell. By the forces that set off that motion, the phonons' mean energy is 87 meV, and so the Huang–Rhys factor is 7.9. That makes the band 0.57 eV wide at half its height in the cold, and 0.59 eV at 300 K. The two states' parabolas cross 2.6 eV up, which is the classical barrier to capture without light. Any error in HSE06's gap passes into these energies. Stiff modes rule the phonons' mean energy, so the Huang–Rhys factor is a lower bound. This isn't the light of a transition within Fe's own d or f shells, which wasn't calculated. This hybrid's light, as it's calculated here, wasn't checked against measurement.", "Where Fe has a partly filled d or f shell, its levels are less sure, since its starting structures and spins come from semilocal functionals, and a hybrid too can misplace such a shell.", "HSE06 often makes so wide a gap too narrow, by a few tenths of an eV or, in the widest, by over 2 eV, so levels may lie further from one edge or both than is given, and one just inside the true gap may be missed."], "on DD-RSH-CAM": ["Our DFT code then relaxed the perfect cell and eight of the defect's structures in DD-RSH-CAM, on the same lattice. The perfect cell's atoms hardly moved. The valence-band top and the gap of 6.40 eV are DD-RSH-CAM's by our DFT code for the crystal's own cell, whose atoms were relaxed likewise, but on a k-mesh and with its symmetry kept. That hardly changed the gap. DD-RSH-CAM's share of exact exchange falls from 100% at short range to 24% at long range, which is the inverse of the crystal's electronic permittivity, and is half way between at 0.3 Å.", "At each structure's end our DFT code searched for a lower electronic state, with the net spin free. The atoms were held in that search, so it can miss a state that is lower only once they have moved. For the states that count it found none more than 0.03 eV lower.", "With r²SCAN, VASP also relaxed the states that are stable or nearly so in a larger supercell, of 156 atoms whose images lie 12.3 Å apart, and corrected them likewise. That changed their energies by −0.09 eV at +3, +0.02 eV at +2, −0.01 eV at +1, 0.00 eV at 0, −0.02 eV at −1 and −0.03 eV at −2. DD-RSH-CAM wasn't run in that cell, and its energies at those charges are given the same changes. Any other charge takes the change of the nearest one that was repeated.", "As the Fermi level rises through the gap, the defect's charge goes from +1 to 0, then −1. (+1/0) lies 0.58 eV above the valence-band top and 5.81 eV below the conduction-band bottom. (0/−1) lies 4.20 eV above the valence-band top and 2.20 eV below the conduction-band bottom.", "Counting from the valence-band top, the study from r²SCAN's energies, in HSE06's gap of 5.6 eV, has (+2/+1) at 0.33 eV; (+1/0) at 0.97 eV; (0/−1) at 3.72 eV. That puts (+2/+1) 5.27 eV, (+1/0) 4.63 eV and (0/−1) 1.88 eV below HSE06's conduction-band bottom.", "At a charge of −1, with four unpaired electrons and 91% of the atoms' spin on one Fe, it has 4 N at 2.04 to 2.09 Å, where Al had 4 N at 1.89 Å. At a charge of 0, with five unpaired electrons and 86% of the atoms' spin on one Fe, it has 4 N at 1.96 Å, where Al had 4 N at 1.89 Å. At a charge of +1, with four unpaired electrons and 81% of the atoms' spin on one Fe, it has 4 N at 1.93 to 2.03 Å, where Al had 4 N at 1.89 Å.", "The defect's own relaxation in DD-RSH-CAM gained 0.45 eV at +3, 0.26 eV at +2, 0.14 eV at +1, 0.01 eV at 0, 0.03 eV at −1, 0.05 eV at −2 and 0.18 eV at −3.", "At a charge of −1 the defect can capture a hole from the valence-band top, which frees 4.20 eV. The atoms then move, by 0.8 amu^½ Å in mass-weighted distance, and give 0.81 eV to phonons, so the emission peaks at 3.39 eV. Of that relaxation, 0.27 eV is the correction for the cell's size, mostly for the ions' polarisation beyond it. The motion and its forces are only those within the cell. By the forces that set off that motion, the phonons' mean energy is 87 meV, and so the Huang–Rhys factor is 9.3. That makes the band 0.62 eV wide at half its height in the cold, and 0.65 eV at 300 K. The two states' parabolas cross 3.5 eV up, which is the classical barrier to capture without light. Any error in DD-RSH-CAM's gap passes into these energies. Stiff modes rule the phonons' mean energy, so the Huang–Rhys factor is a lower bound. This isn't the light of a transition within Fe's own d or f shells, which wasn't calculated. This hybrid's light, as it's calculated here, wasn't checked against measurement.", "Where Fe has a partly filled d or f shell, its levels are less sure, since its starting structures and spins come from semilocal functionals, and a hybrid too can misplace such a shell.", "The search can miss holes that are trapped on separate anions, and the hybrid was given a further start for them only where its notes say so, on one choice of atoms. So a state with several holes may lie lower than any here, by some tenths of an eV or more, which would move or add levels on the valence band's side."]}, "run_times": ["HSE06 single point, with a search for lower states, in our DFT code (64 atoms): 76 s on 8 vCPUs (AMD EPYC).", "HSE06 relaxation, with a search for lower states, in our DFT code, 9 runs (64 atoms): 37 to 806 s each on 8 vCPUs (AMD EPYC, Intel Xeon).", "HSE06 band edges of the host in our DFT code, 2 runs (4 atoms): 5 to 7 s each on 16 vCPUs (AMD EPYC, Intel Xeon).", "HSE06 relaxation of the host's own cell in our DFT code (4 atoms): 16 s on 8 vCPUs (Intel Xeon).", "DD-RSH-CAM single point, with a search for lower states, in our DFT code (64 atoms): 127 s on 8 vCPUs (AMD EPYC).", "DD-RSH-CAM relaxation, with a search for lower states, in our DFT code, 9 runs (64 atoms): 60 to 1,038 s each on 8 vCPUs (AMD EPYC).", "DD-RSH-CAM band edges of the host in our DFT code (4 atoms): 6 s on 16 vCPUs (AMD EPYC).", "DD-RSH-CAM relaxation of the host's own cell in our DFT code (4 atoms): 20 s on 8 vCPUs (Intel Xeon).", "HSE06 single point, with a search for lower states, in our DFT code (64 atoms): 22 s on one H200.", "DD-RSH-CAM single point, with a search for lower states, in our DFT code (64 atoms): 25 s on one H200.", "HSE06 single point of a reference in our DFT code, 2 runs (1 atoms): 12 to 76 s each on 8 vCPUs (AMD EPYC).", "r²SCAN single point, with a search for lower states, in our DFT code, 5 runs (64 atoms): 32 to 58 s each on 8 vCPUs (AMD EPYC).", "r²SCAN single point of a reference in our DFT code, 2 runs (1 atoms): 3 to 4 s each on 8 vCPUs (AMD EPYC)."]}